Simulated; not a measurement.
{"formula": "CuAuSe2", "space_group": "C2/m", "property": "plasma frequency and Fermi velocity", "method": {"name": "r²SCAN+rVV10", "program": "The DFT code and BoltzTraP2 26.3.1", "known_error": "In our tests on 28 metals, its plasma frequencies missed the measured ones by 13% in the median and were mostly too high, most of all in the magnets Fe and FeSn, at 1.7 and 2.6 times the measured."}, "notes": ["BoltzTraP2 interpolated the bands from 713 irreducible k-points. The sums over the Fermi surface are at 300 K, without spin–orbit coupling. The plasma frequency is Drude's, unscreened. All electrons are taken to have one mean free path λ, which isn't calculated. Correlations that make electrons heavier are left out."], "values": {"plasma_frequency_eV": 2.94, "rms_fermi_velocity_1e5_m_per_s": 5.73, "resistivity_times_mean_free_path_1e-16_ohm_m2": 34.1, "lowest_plasma_frequency_eV": 1.52, "highest_plasma_frequency_eV": 3.5, "resistivity_times_mean_free_path_along_best_axis_1e-16_ohm_m2": 24.8, "resistivity_times_mean_free_path_along_worst_axis_1e-16_ohm_m2": 113}, "structure": {"cell": {"a": 7.837, "b": 3.558, "c": 6.188, "beta": 107.33}, "sites": [["Cu", "2a", 0, 0, 0], ["Au", "2d", 0, 0.5, 0.5], ["Se", "4i", 0.3388, 0, 0.782]], "relaxed_in": "r²SCAN+rVV10", "starting_structure": "a calculated one from the Alexandria database"}, "ground_state": {"method": "r²SCAN+rVV10", "program": "dft", "energy_above_hull_meV_per_atom": 35, "magnetic_order": "none"}, "notes_on_the_results": {"notes": ["The plasma frequency is 3.50 eV at 11° from [101], 3.38 along b and 1.52 at 3° from [10−1], with a root mean square of 2.94. On their own k-mesh, these sums have 0.21 states per eV and atom at the Fermi level.", "The resistivity times λ is 24.8 × 10⁻¹⁶ Ω m² at 9° from [101], 25.8 along b and 113 at 5° from [10−1], with a harmonic mean of 34.1."]}, "run_times": {"this_property": ["r²SCAN+rVV10 single point with band energies (4 atoms, 576 k-points, bands at 262 k-points): 17 s on 4 vCPUs (AMD EPYC).", "r²SCAN+rVV10 single point with band energies, 2 runs (4 atoms, 576 k-points): 10 s (bands at 713 k-points) and 10 s (bands at 320 k-points) on 16 vCPUs (AMD EPYC).", "BoltzTraP2, band interpolation and Boltzmann transport, 2 runs (4 atoms, 2 bands): 4 s (262 irreducible k-points) and 5 s (713 irreducible k-points) on 4 vCPUs (AMD EPYC).", "Together these used 7.1 vCPU-minutes."]}}